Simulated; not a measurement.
{"material": "amorphous Zn₄₆Sn₂₉Ga₂₀In₅ oxide", "family": "amorphous oxide semiconductors", "design": {"base": "Zn", "second": "Ga", "second_percent": 20, "third": "Sn", "third_percent": 29, "fourth": "In", "fourth_percent": 5}, "nominal_atomic_percent": {"Ga": 8.28, "In": 2.07, "O": 58.59, "Sn": 12.01, "Zn": 19.05}, "method": "One cell of this glass, which learned potentials quenched from the melt and DFT then relaxed. One cell's values scatter about the glass's. Springs kept the hot anions from pairing. So fast a quench leaves more disorder than a real glass has, and the composition may really crystallise or unmix. VASP then calculated the cells in r²SCAN+rVV10 at one k-point, without spin. A cell counts as relaxed if no force is over 0.15 eV/Å. A learned potential proposes how the ions follow a strain or a field, and directions in which it slides are pinned. That can leave one cell's modulus a fifth too high. The moduli are Voigt's averages, an upper bound. Neighbours are counted within 1.32 times the cation's usual distance to its three nearest anions, and their means are over the cations. The mean bond length averages each kind of bond's median. The formation energy is from the elements' crystals and molecules, whose runs had their own cutoff and k-meshes, with no correction. The electrons' responses are plain r²SCAN's. The spectrum is of independent electrons on a finer mesh, with the empty bands raised by HSE06's shift. Tauc's line is fitted where α is 30,000 to 200,000 per cm, and no gap is given where it ends well below the cells' lowest transitions. The index is at 633 nm, from ε∞ in a finite field, with that spectrum's dispersion.", "check_against_measurements": {"summary": "Against measurements on dense films and bulk glasses of oxides and oxynitrides, this method's mean error, and its root-mean-square error in a change, were: density 1% low and 5% (45 cases); Young's modulus 18% low and 21% (29 cases); index 1% high and 3% (34 cases); dielectric constant κ 3% low and 37% (76 cases); Tauc gap 13% low and 23% (31 cases, and 1 with no value). Over amorphous materials of all sorts, they were 1% high and 2% for 50 bond lengths, and 1% high and 13% for 53 coordination numbers. No formation energy or thermal conductivity was compared.", "properties": {"density": {"bar": "met", "least_change_taken_as_resolved": "12%"}, "Young's modulus": {"bar": "missed, with an error in a change of 21% (23% among films), against a bar of 11% and 64% for predicting no change", "least_change_taken_as_resolved": "26%"}, "refractive index": {"bar": "missed, with an error in a change of 4.1% among films, against a bar of 3.5% and 19% for predicting no change", "least_change_taken_as_resolved": "7%"}, "dielectric constant κ": {"bar": "missed, with an error in a change of 37% (45% among films), against a bar of 15% and 90% for predicting no change", "least_change_taken_as_resolved": "57%"}, "mean bond length": {"bar": "missed, with an error in a change of 2.7% among films, against a bar of 2% and 22% for predicting no change", "least_change_taken_as_resolved": "4%"}, "mean coordination number": {"bar": "missed, with an error in a change of 13% (15% among films), against a bar of 10% and 69% for predicting no change", "least_change_taken_as_resolved": "17%"}}}, "atoms_in_the_cell": {"Ga": 9, "In": 3, "O": 59, "Sn": 11, "Zn": 19}, "density_g_per_cm3": 5.858, "youngs_modulus_gpa": 100.638, "mean_coordination": 4.81, "mean_bond_length_angstrom": 2.009, "formation_energy_ev_per_atom": -1.733, "bulk_modulus_gpa": 99.165, "shear_modulus_gpa": 37.81, "failures": [], "structure_from_the_learned_potential": {"cubic_cell_side_angstrom": 10.841, "positions_angstrom": {"Ga": [[7.343, 10.167, 1.288], [1.614, 9.739, 2.809], [6.493, 4.149, 9.965], [9.112, 5.969, 10.443], [9.642, 3.21, 1.574], [8.846, 3.218, 4.482], [10.285, 7.844, 7.989], [6.021, 6.636, 7.843], [2.99, 7.256, 0.855]], "In": [[10.686, 9.386, 0.187], [2.085, 10.163, 8.454], [4.586, 1.462, 10.392]], "O": [[8.952, 7.252, 9.105], [4.193, 6.966, 7.333], [7.788, 9.532, 4.942], [9.504, 3.551, 6.16], [2.271, 9.129, 6.568], [6.455, 8.669, 0.503], [6.368, 8.299, 8.588], [6.529, 0.721, 0.298], [7.279, 7.019, 2.984], [0.643, 2.86, 7.9], [8.062, 3.009, 10.126], [8.484, 1.887, 2.066], [1.724, 8.415, 1.594], [0.266, 6.701, 6.827], [1.183, 5.586, 3.091], [2.03, 2.854, 1.958], [2.579, 7.187, 4.753], [10.235, 4.988, 9.192], [5.265, 9.778, 6.293], [5.916, 2.072, 8.856], [8.923, 9.683, 2.155], [7.036, 7.074, 6.348], [3.463, 0.58, 1.095], [1.937, 5.856, 0.266], [9.255, 9.036, 7.058], [0.542, 0.131, 1.848], [3.61, 7.88, 10.11], [1.153, 1.905, 4.986], [9.938, 7.46, 0.763], [6.276, 10.463, 2.87], [7.35, 4.106, 4.071], [6.041, 1.613, 5.551], [5.162, 5.195, 5.244], [2.69, 2.491, 9.963], [4.368, 6.473, 1.87], [10.312, 3.376, 3.303], [4.149, 2.936, 6.948], [9.066, 1.276, 4.74], [3.433, 4.153, 3.634], [0.444, 9.89, 4.279], [3.022, 0.725, 6.992], [9.24, 1.558, 8.27], [5.359, 3.388, 0.452], [1.298, 4.638, 5.53], [4.22, 10.654, 9.048], [6.981, 0.014, 7.794], [0.424, 0.115, 6.915], [8.675, 10.245, 10.33], [5.211, 2.242, 2.947], [1.054, 0.027, 10.089], [5.782, 4.973, 8.473], [3.029, 10.389, 3.861], [2.464, 5.111, 8.311], [10.732, 2.46, 0.219], [4.949, 7.814, 4.28], [7.227, 5.721, 10.743], [9.628, 4.937, 1.079], [9.948, 7.383, 4.223], [0.9, 8.369, 9.051]], "Sn": [[9.985, 3.071, 9.316], [10.32, 1.78, 6.456], [0.703, 6.444, 4.873], [3.937, 8.34, 5.902], [1.439, 3.593, 3.794], [1.834, 0.036, 5.466], [7.647, 1.009, 9.404], [1.631, 1.391, 0.62], [3.986, 6.055, 3.825], [5.114, 0.999, 7.204], [7.221, 9.091, 6.835]], "Zn": [[2.513, 2.548, 7.765], [9.739, 9.099, 5.169], [4.167, 4.816, 7.131], [6.531, 8.688, 3.663], [7.051, 5.925, 4.725], [6.317, 6.765, 1.284], [3.96, 3.352, 1.923], [5.047, 9.096, 9.883], [9.717, 0.457, 2.996], [4.466, 0.44, 2.819], [7.169, 0.508, 4.538], [5.515, 3.275, 4.688], [0.393, 6.008, 1.426], [7.822, 8.513, 9.911], [6.679, 2.318, 1.718], [0.641, 4.859, 7.427], [9.066, 7.687, 2.521], [2.413, 4.369, 10.108], [2.483, 7.0, 8.776]]}}, "structure_relaxed_by_dft": {"cubic_cell_side_angstrom": 10.816, "positions_angstrom": {"Ga": [[7.348, 10.154, 1.287], [1.621, 9.703, 2.817], [6.458, 4.114, 9.921], [9.075, 5.955, 10.407], [9.594, 3.187, 1.569], [8.821, 3.207, 4.478], [10.27, 7.854, 7.973], [6.014, 6.618, 7.811], [2.975, 7.232, 0.828]], "In": [[10.679, 9.355, 0.193], [2.112, 10.122, 8.471], [4.577, 1.456, 10.384]], "O": [[8.92, 7.233, 9.058], [4.179, 6.969, 7.297], [7.766, 9.515, 4.926], [9.487, 3.558, 6.158], [2.26, 9.099, 6.577], [6.445, 8.647, 0.508], [6.355, 8.283, 8.565], [6.508, 0.721, 0.296], [7.264, 6.98, 2.959], [0.647, 2.848, 7.889], [8.056, 3.002, 10.129], [8.448, 1.849, 2.075], [1.703, 8.39, 1.575], [0.28, 6.705, 6.813], [1.168, 5.574, 3.079], [2.034, 2.844, 1.955], [2.564, 7.194, 4.716], [10.214, 4.977, 9.163], [5.252, 9.778, 6.271], [5.908, 2.102, 8.845], [8.928, 9.654, 2.158], [7.028, 7.066, 6.316], [3.452, 0.549, 1.103], [1.924, 5.823, 0.256], [9.229, 9.051, 7.049], [0.554, 0.132, 1.863], [3.596, 7.876, 10.063], [1.16, 1.902, 4.983], [9.907, 7.439, 0.746], [6.268, 10.442, 2.859], [7.323, 4.085, 4.037], [6.078, 1.622, 5.556], [5.152, 5.203, 5.229], [2.688, 2.47, 9.936], [4.355, 6.444, 1.847], [10.29, 3.353, 3.292], [4.147, 2.931, 6.872], [9.059, 1.265, 4.746], [3.418, 4.158, 3.636], [0.447, 9.856, 4.286], [3.028, 0.72, 6.987], [9.206, 1.567, 8.246], [5.332, 3.379, 0.466], [1.292, 4.631, 5.518], [4.219, 10.634, 9.041], [6.948, 0.02, 7.8], [0.424, 0.112, 6.929], [8.668, 10.234, 10.317], [5.173, 2.23, 2.971], [1.047, 0.031, 10.07], [5.751, 4.953, 8.432], [3.038, 10.342, 3.887], [2.466, 5.088, 8.276], [10.71, 2.44, 0.229], [4.93, 7.825, 4.236], [7.189, 5.703, 10.692], [9.584, 4.917, 1.073], [9.9, 7.353, 4.226], [0.904, 8.351, 9.057]], "Sn": [[9.978, 3.062, 9.307], [10.291, 1.773, 6.453], [0.7, 6.439, 4.859], [3.925, 8.346, 5.865], [1.436, 3.586, 3.785], [1.826, 0.036, 5.479], [7.635, 1.014, 9.393], [1.633, 1.381, 0.628], [3.98, 6.057, 3.806], [5.112, 1.015, 7.186], [7.199, 9.083, 6.819]], "Zn": [[2.518, 2.545, 7.74], [9.705, 9.082, 5.156], [4.142, 4.817, 7.096], [6.536, 8.657, 3.639], [7.046, 5.911, 4.7], [6.293, 6.735, 1.265], [3.954, 3.368, 1.927], [5.052, 9.081, 9.876], [9.722, 0.446, 3.011], [4.452, 0.421, 2.825], [7.151, 0.514, 4.492], [5.473, 3.269, 4.715], [0.378, 5.984, 1.411], [7.811, 8.501, 9.885], [6.644, 2.317, 1.751], [0.62, 4.849, 7.405], [9.048, 7.662, 2.514], [2.41, 4.348, 10.069], [2.485, 6.988, 8.713]]}}, "run_times": ["melt and quench on the learned potential PET-MAD-S 1.6 (with VASP's single points, to correct its pressure), 6 runs (97 to 101 atoms): 2,875 to 7,588 s each on 16 vCPUs (AMD EPYC).", "r²SCAN+rVV10 relaxation in VASP, 6 runs (97 to 101 atoms): 1,013 to 2,106 s each on 16 vCPUs (AMD EPYC).", "r²SCAN response to a field in VASP, 4 runs (99 atoms): 2,807 to 5,018 s each on 16 vCPUs (AMD EPYC).", "r²SCAN+rVV10 force constants in VASP, 4 runs (99 atoms): 1,697 to 3,184 s each on 16 vCPUs (AMD EPYC).", "r²SCAN+rVV10 elastic constants in VASP, 6 runs (97 to 101 atoms): 3,326 to 4,621 s each on 16 vCPUs (AMD EPYC).", "HSE06 levels in VASP, 4 runs (99 atoms): 232 to 407 s each on 16 vCPUs (AMD EPYC, Intel Xeon).", "r²SCAN optical spectrum in VASP, 4 runs (99 atoms): 1,848 to 2,206 s each on 16 vCPUs (AMD EPYC)."]}